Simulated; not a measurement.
{"material": "amorphous SiO₂/largely crystalline HfO₂ with an oxide layer of 75% P and 25% Ti", "family": "dipole layers between amorphous silica and largely crystalline hafnia", "design": {"dopant": "P", "codopant": "Ti", "share": 25}, "added_cations_1e14_per_cm2": {"P": 5.44, "Ti": 1.81}, "method": "Learned potentials made this structure. NEP89 quenched the two films, and PET-MAD relaxed them, and then, with every mass set to 25 u, melted the middle of the stack at 5000 K, held it at 3200 K for 4.5 ps, cooled it to 1400 K in 9 ps and then to 100 K, and relaxed it. r²SCAN at 500 eV (PAW, Γ point, dipole correction) then relaxed it for up to 12 steps, towards 0.12 eV/Å. Atoms tagged 0 stayed where the potentials put them, and those tagged 2 moved as one body. The undoped stacks' and crystalline oxides' values were calculated beforehand in the DFT code, with the same PAW files. A threshold shift is the vacuum step of a blank, which is the same stack with a layer of HfO₂, less this stack's. Each film's order is measured by the strongest Bragg peak of its outermost 12 cations, which is 1 in a perfect crystal. With only that many atoms, even a glass has a sizeable peak by chance. They are mostly atoms that are held during the melt, so either film can be less ordered nearer the layer. A cell counts only if a chain of bonds to oxygen joins the silica to the hafnia. By our own rule, a bond is within 1.25 times the sum of two covalent radii, or 3.1 Å for Ag, Cd, Hg, Tl, Pb, Bi and Po. This test wasn't applied to the blank's cells, or to those of the check against measurements. In trials with P alone, no chain of bonds joined the silica to the hafnia in 3 of 16 cells. The shift of such a cell is that of two separate faces with the oxide between them, and not of a bonded gate stack.", "check_against_measurements": "This method missed its check: for six elements, differences between mean shifts were 0.32 V off, where 0.25 was allowed and predicting no change gives 0.44. That supports a large change's direction, and not its size. The other quantities are unchecked. No measured shift was compared for P. Measured with Ti alone, in other stacks: about +0.25 V for 1 nm of its oxide (Maeng et al., Applied Physics Letters 96, 082905, 2010).", "limits": "There is no silicon channel, gate metal or fixed charge, and the layer was put at the interface by hand. The potentials have no explicit long-range electrostatics. PET-MAD's energies favour large dipoles more than r²SCAN's do, so it probably exaggerates differences between layers. The slab's free faces can set its gap. The melt's height is fixed by an assumed volume for each oxide, which the added thickness mostly repeats.", "zero_of_the_shifts": "The blank only adds HfO₂ to HfO₂, which should shift nothing, yet its vacuum step lies 0.26 ± 0.05 V from that of the stack with no layer, for an unknown cause. So the zero of these shifts is unsure by about that much, and those from the blank were mostly more negative than the measured ones.", "threshold_shift_of_all_cells_V": {"mean": -0.419, "standard_error": 0.09, "cells": 112, "mean_from_the_stack_with_no_layer": -0.178}, "r2SCAN": {"vacuum_step_hafnia_less_silica_eV": -0.398, "slab_gap_eV": 1.712, "highest_filled_state_shares": {"O": 0.96, "Si": 0.0, "Hf": 0.04, "P": 0.0, "Ti": 0.0}, "lowest_empty_state_shares": {"O": 0.2, "Si": 0.01, "Hf": 0.0, "P": 0.01, "Ti": 0.78}, "threshold_shift_V": -0.941, "largest_force_left_eV_per_angstrom": 0.683, "dopants": {"P": {"effective_coordination_number": 3.8, "oxygen_bond_angstrom": 1.534, "share_of_its_oxygens_on_Si": 0.14, "share_of_its_oxygens_on_Hf": 0.43}, "Ti": {"effective_coordination_number": 4.18, "oxygen_bond_angstrom": 1.882, "share_of_its_oxygens_on_Si": 0.56, "share_of_its_oxygens_on_Hf": 0.0}}, "strongest_Bragg_peak_of_the_outermost": {"Hf": 1.0, "Si": 0.49}, "fewest_bonds_to_cut_to_part_the_films": 6, "Si_O_Si_bridges": 43, "oxygens_on_one_Si": 10, "O_O_bonds": 0}, "structure_from_the_learned_potentials": {"cell_angstrom": [10.5, 10.5, 30.0], "elements": "O Si O O O O Si O O O Si O O O Si O O Si O Si O Si O O O Si O Si Si O Si Si O O O O Si O O O O O Si O O O O O Si Si Si Si O O O O O O O O Si O O Si Si Si O O Si O Si O Hf O O O Hf Hf Hf O O O Hf Hf O O O Hf Hf O O Hf O O O O Hf O O Hf Hf Hf O O O O O O Hf O Hf O O O O O Hf O Hf Hf O Hf O Hf O O O O O O Hf O Hf O O O O O Hf Hf O O O O O O O O O P P O Ti O O P O P O O O P O P Ti O O O O O O", "tags": "101011110110010110111010100010111101110000100001001010100100000101101100222222211122122112121111122112221122211121212121212121212211221212111211111111111111111111111111111", "positions_angstrom": [[5.767, 3.979, 14.588], [9.276, 6.598, 8.761], [3.141, 9.818, 13.422], [2.996, 5.014, 5.044], [7.594, 3.441, 10.104], [2.265, 6.62, 13.571], [8.299, 4.672, 10.921], [0.651, 0.201, 12.506], [1.563, 6.036, 6.775], [8.45, 6.114, 10.127], [0.859, 1.814, 12.652], [9.256, 2.443, 7.329], [2.486, 1.594, 8.769], [5.868, 2.415, 12.489], [8.118, 1.306, 7.218], [2.654, 0.285, 11.07], [2.922, 6.086, 10.999], [5.619, 5.34, 8.315], [5.46, 2.714, 17.057], [3.448, 0.63, 9.75], [7.41, 4.666, 12.31], [3.418, 9.474, 7.298], [4.874, 1.167, 10.362], [8.483, 7.932, 8.243], [5.714, 10.15, 12.478], [4.455, 5.193, 5.747], [5.246, 6.572, 5.385], [1.819, 4.564, 6.112], [4.79, 3.136, 15.622], [4.248, 5.209, 7.405], [5.908, 1.056, 11.627], [0.168, 3.05, 10.131], [0.336, 6.337, 12.249], [9.64, 1.788, 9.956], [0.328, 7.123, 8.708], [4.957, 7.4, 11.986], [2.021, 9.861, 12.19], [9.858, 4.2, 10.948], [0.644, 3.569, 8.616], [4.739, 2.2, 7.461], [10.146, 8.079, 6.334], [4.772, 8.794, 6.722], [0.705, 6.198, 13.849], [6.522, 4.073, 7.796], [7.016, 1.912, 6.184], [3.622, 9.763, 8.901], [6.17, 6.789, 7.843], [7.443, 0.948, 11.14], [5.922, 2.996, 6.705], [5.887, 7.631, 6.47], [8.018, 1.878, 9.963], [8.675, 8.676, 6.817], [2.041, 1.949, 13.755], [8.685, 10.321, 6.866], [1.244, 2.562, 11.253], [0.257, 4.085, 6.008], [2.465, 3.141, 6.633], [10.036, 8.424, 16.975], [2.119, 8.528, 7.151], [7.323, 1.287, 8.632], [10.026, 3.853, 7.462], [3.101, 0.407, 6.565], [5.366, 3.873, 5.445], [4.539, 5.96, 11.273], [0.922, 7.451, 7.214], [6.046, 3.958, 12.971], [4.806, 4.798, 12.342], [9.201, 5.213, 7.862], [1.889, 6.857, 11.963], [5.281, 5.507, 9.894], [3.167, 1.871, 7.313], [7.318, 8.254, 5.98], [9.712, 2.404, 23.426], [8.357, 9.408, 24.887], [3.106, 5.904, 24.897], [8.357, 5.904, 24.888], [9.725, 5.903, 23.419], [7.055, 4.152, 24.526], [9.725, 9.405, 23.418], [9.236, 5.907, 21.335], [3.26, 0.415, 16.413], [6.349, 0.848, 19.719], [1.81, 7.654, 24.526], [7.062, 7.655, 24.518], [0.206, 5.425, 17.124], [8.298, 0.668, 22.936], [5.907, 2.406, 24.954], [0.213, 2.176, 19.611], [8.332, 7.697, 20.783], [3.049, 4.147, 22.945], [4.053, 7.412, 19.942], [1.802, 0.656, 24.534], [3.644, 0.768, 18.847], [4.19, 9.778, 21.207], [6.384, 7.177, 20.602], [6.901, 9.448, 21.588], [5.707, 9.039, 20.079], [0.654, 2.404, 24.956], [5.578, 4.152, 23.142], [5.303, 2.433, 19.042], [3.051, 4.177, 20.809], [4.472, 5.905, 23.424], [0.329, 4.152, 23.143], [5.917, 5.91, 24.946], [4.548, 1.742, 14.715], [1.153, 0.311, 20.212], [3.061, 7.656, 22.942], [5.576, 0.658, 23.142], [4.46, 2.406, 23.433], [1.67, 2.662, 20.959], [2.901, 0.796, 20.932], [4.575, 5.398, 21.304], [5.918, 9.403, 24.948], [0.583, 4.662, 14.378], [5.587, 7.656, 23.13], [7.638, 9.086, 19.3], [7.055, 0.657, 24.525], [9.751, 3.885, 19.235], [4.472, 9.406, 23.426], [0.085, 9.386, 19.163], [3.098, 2.407, 24.914], [1.458, 3.923, 16.719], [8.299, 4.145, 22.938], [8.455, 4.23, 20.599], [0.665, 5.908, 24.95], [9.779, 7.498, 19.248], [3.106, 9.407, 24.898], [4.251, 2.376, 21.05], [0.328, 0.659, 23.143], [3.047, 0.668, 22.947], [5.608, 5.659, 19.538], [2.041, 5.82, 20.083], [1.804, 4.152, 24.533], [8.349, 2.406, 24.905], [1.502, 2.688, 18.16], [0.339, 7.655, 23.133], [9.15, 2.286, 21.174], [8.312, 7.657, 22.932], [8.086, 0.371, 20.699], [9.144, 6.477, 17.667], [9.566, 9.374, 21.157], [0.664, 9.402, 24.949], [4.126, 4.182, 19.065], [7.75, 5.77, 18.97], [1.718, 9.797, 17.902], [10.433, 7.215, 14.852], [6.565, 3.758, 19.92], [8.787, 9.054, 14.889], [3.318, 3.799, 15.922], [3.997, 7.541, 17.205], [2.589, 7.162, 19.625], [4.185, 9.079, 17.899], [3.1, 0.762, 14.595], [7.79, 7.109, 16.09], [3.774, 7.676, 15.769], [9.936, 3.499, 14.58], [1.704, 8.293, 20.019], [10.252, 8.675, 15.469], [5.187, 6.761, 17.742], [0.124, 2.758, 15.742], [1.784, 8.408, 11.582], [3.118, 10.292, 17.768], [2.669, 7.042, 17.974], [7.478, 8.124, 15.006], [5.507, 8.576, 13.286], [8.616, 4.075, 14.789], [0.773, 9.645, 15.074], [6.223, 9.005, 15.151], [7.164, 7.585, 13.57], [9.446, 0.614, 19.054], [10.047, 2.562, 13.316]]}, "structure_after_r2SCAN": {"cell_angstrom": [10.5, 10.5, 30.0], "elements": "O Si O O O O Si O O O Si O O O Si O O Si O Si O Si O O O Si O Si Si O Si Si O O O O Si O O O O O Si O O O O O Si Si Si Si O O O O O O O O Si O O Si Si Si O O Si O Si O Hf O O O Hf Hf Hf O O O Hf Hf O O O Hf Hf O O Hf O O O O Hf O O Hf Hf Hf O O O O O O Hf O Hf O O O O O Hf O Hf Hf O Hf O Hf O O O O O O Hf O Hf O O O O O Hf Hf O O O O O O O O O P P O Ti O O P O P O O O P O P Ti O O O O O O", "tags": "101011110110010110111010100010111101110000100001001010100100000101101100222222211122122112121111122112221122211121212121212121212211221212111211111111111111111111111111111", "positions_angstrom": [[6.017, 4.128, 14.472], [9.276, 6.598, 8.761], [3.097, 9.687, 13.279], [2.996, 5.014, 5.044], [7.583, 3.444, 10.102], [2.196, 6.709, 13.346], [8.312, 4.691, 10.873], [0.608, 0.278, 12.471], [1.563, 6.036, 6.775], [8.443, 6.133, 10.101], [0.897, 1.858, 12.692], [9.256, 2.443, 7.329], [2.486, 1.594, 8.769], [5.821, 2.668, 12.245], [8.118, 1.306, 7.218], [2.604, 0.309, 11.053], [2.945, 6.197, 10.814], [5.619, 5.34, 8.315], [5.796, 2.659, 16.765], [3.43, 0.626, 9.754], [7.5, 4.783, 12.279], [3.418, 9.474, 7.298], [4.847, 1.179, 10.338], [8.483, 7.932, 8.243], [5.472, 10.427, 12.686], [4.455, 5.193, 5.747], [5.246, 6.572, 5.385], [1.819, 4.564, 6.112], [5.063, 3.216, 15.44], [4.248, 5.209, 7.405], [5.846, 1.16, 11.643], [0.153, 3.035, 10.124], [0.352, 6.271, 11.957], [9.615, 1.778, 9.962], [0.328, 7.123, 8.708], [4.844, 7.644, 11.792], [1.914, 9.855, 12.133], [9.841, 4.187, 10.914], [0.644, 3.569, 8.616], [4.739, 2.2, 7.461], [10.146, 8.079, 6.334], [4.772, 8.794, 6.722], [0.696, 6.108, 13.56], [6.522, 4.073, 7.796], [7.016, 1.912, 6.184], [3.622, 9.763, 8.901], [6.17, 6.789, 7.843], [7.382, 0.954, 11.163], [5.922, 2.996, 6.705], [5.887, 7.631, 6.47], [7.99, 1.871, 9.984], [8.675, 8.676, 6.817], [2.266, 1.978, 13.568], [8.685, 10.321, 6.866], [1.208, 2.615, 11.279], [0.257, 4.085, 6.008], [2.465, 3.141, 6.633], [10.004, 8.282, 16.556], [2.119, 8.528, 7.151], [7.323, 1.287, 8.632], [10.026, 3.853, 7.462], [3.101, 0.407, 6.565], [5.366, 3.873, 5.445], [4.537, 6.126, 11.194], [0.922, 7.451, 7.214], [6.093, 4.147, 12.858], [4.857, 5.087, 12.373], [9.201, 5.213, 7.862], [1.844, 6.931, 11.734], [5.325, 5.529, 9.889], [3.167, 1.871, 7.313], [7.318, 8.254, 5.98], [9.663, 2.074, 22.849], [8.308, 9.078, 24.31], [3.057, 5.574, 24.319], [8.307, 5.574, 24.311], [9.676, 5.573, 22.842], [7.006, 3.822, 23.948], [9.675, 9.076, 22.84], [9.22, 5.603, 20.753], [3.301, 0.36, 15.904], [6.342, 0.536, 19.255], [1.761, 7.324, 23.949], [7.012, 7.325, 23.94], [0.491, 5.439, 16.794], [8.249, 0.338, 22.359], [5.858, 2.076, 24.377], [0.245, 1.853, 19.208], [8.282, 7.393, 20.23], [2.999, 3.817, 22.368], [4.005, 7.046, 19.125], [1.753, 0.326, 23.956], [3.712, 0.406, 18.322], [4.162, 9.414, 20.638], [6.328, 6.908, 19.949], [6.896, 9.12, 21.033], [5.728, 8.817, 19.502], [0.605, 2.074, 24.379], [5.528, 3.822, 22.564], [5.385, 2.155, 18.636], [2.95, 3.747, 20.177], [4.423, 5.575, 22.847], [0.28, 3.822, 22.566], [5.868, 5.58, 24.369], [4.906, 1.853, 14.512], [1.188, -0.092, 19.592], [3.012, 7.327, 22.365], [5.527, 0.328, 22.564], [4.411, 2.076, 22.856], [1.58, 2.213, 20.721], [2.869, 0.439, 20.381], [4.398, 5.095, 20.671], [5.869, 9.073, 24.37], [0.744, 4.606, 14.077], [5.538, 7.326, 22.553], [7.653, 8.866, 18.749], [7.006, 0.327, 23.948], [9.809, 3.536, 18.685], [4.423, 9.076, 22.848], [-0.0, 9.044, 18.515], [3.049, 2.077, 24.337], [1.991, 4.139, 16.956], [8.25, 3.816, 22.36], [8.473, 3.935, 20.022], [0.616, 5.578, 24.373], [9.644, 7.174, 18.68], [3.057, 9.078, 24.321], [4.173, 2.083, 20.443], [0.279, 0.329, 22.565], [2.998, 0.338, 22.37], [5.595, 5.361, 18.96], [2.128, 5.339, 18.898], [1.754, 3.822, 23.955], [8.3, 2.076, 24.328], [1.919, 2.754, 18.317], [0.29, 7.325, 22.556], [9.166, 1.97, 20.627], [8.263, 7.327, 22.355], [8.109, 0.056, 20.162], [9.162, 6.092, 17.076], [9.56, 9.047, 20.574], [0.615, 9.072, 24.372], [4.181, 3.89, 18.461], [7.734, 5.349, 18.377], [1.73, 9.593, 17.264], [10.214, 6.971, 14.506], [6.532, 3.483, 19.552], [8.753, 8.956, 14.493], [3.621, 3.904, 15.748], [4.203, 7.37, 16.424], [2.6, 6.787, 18.66], [4.206, 8.848, 17.15], [3.519, 0.851, 14.145], [7.761, 7.039, 15.734], [4.177, 7.592, 14.953], [10.311, 3.525, 14.805], [1.629, 7.807, 19.095], [10.182, 8.464, 15.045], [5.303, 6.541, 17.014], [0.746, 2.889, 15.844], [1.61, 8.475, 11.381], [3.128, 10.072, 17.17], [2.802, 6.793, 16.982], [7.415, 8.127, 14.747], [5.225, 8.632, 13.299], [9.016, 4.073, 15.263], [0.774, 9.273, 14.542], [6.291, 9.103, 15.057], [6.896, 7.64, 13.362], [9.482, 0.339, 18.521], [10.165, 2.49, 13.6]]}, "notes_on_the_results": {"note": "This is one small cell. Its step scatters from cell to cell by 0.6 to 1.2 V, depending on the layer, so only the mean of many is a prediction. A state's shares are as the DFT code divides it among the atoms, and another division would give other shares. In 32 of the 112 cells in the mean, cutting 3 bonds or fewer would part the two films. The other 80 have a mean shift of −0.44 ± 0.11 V."}, "run_times": ["melt and quench of 2 cells with the learned potential PET-MAD, 64 runs (171 atoms): 2,286 to 6,537 s each on 4 vCPUs (AMD EPYC, Intel Xeon).", "r²SCAN relaxation, 127 runs (171 atoms): 95 to 1,172 s each on 16 vCPUs (AMD EPYC, Intel Xeon).", "HSE06 single point, 3 runs (171 atoms): 509 to 821 s each on 16 vCPUs (AMD EPYC, Intel Xeon)."]}